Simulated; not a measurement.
{"material": "amorphous W₅₉Mo₃₁B₁₀", "family": "amorphous metals", "design": {"base": "W", "second": "Mo", "second_percent": 31, "third": "B", "third_percent": 10, "fourth": null, "fourth_percent": 0}, "nominal_atomic_percent": {"B": 10.0, "Mo": 31.0, "W": 59.0}, "method": "One cell of this glass, which learned potentials quenched from the melt and DFT then relaxed. One cell's values scatter about the glass's. So fast a quench leaves more disorder than a real glass has, and the composition may really crystallise or unmix. VASP then calculated the cells in r²SCAN at one k-point, without spin. A cell counts as relaxed if no force is over 0.15 eV/Å. For the moduli, our DFT code relaxed the atoms of this cell further, to a tolerance of 0.01 eV/Å, in r²SCAN at one k-point, at VASP's volume and with spin treated as in VASP. No atom moved by more than 0.06 Å. Our DFT code then relaxed the atoms again under each of six strains, at ±1%. A cell gives no moduli if an atom then moves by over 0.15 Å. One k-point is coarse for a metal, so a finer mesh could move the moduli either way. The moduli are Voigt's averages, an upper bound. Neighbours are counted within the mean of their solid-angle shells (but within 0.4 Å of the sum of their covalent radii for a pair of B or P with B, Si, P or Ge), and their means are over the atoms. The mean bond length averages each kind of bond's median. The formation energy is from the elements' crystals and molecules, whose runs had their own cutoff and k-meshes, with no correction.", "check_against_measurements": {"summary": "Against measurements on amorphous metals, this method's mean error, and its root-mean-square error in a change, were: density 3% high and 9% (31 cases); Young's modulus 9% low and 17% (58 cases, and 2 with no value). Over amorphous materials of all sorts, they were 1% high and 2% for 50 bond lengths, and 1% high and 13% for 53 coordination numbers. No formation energy or thermal conductivity was compared. Magnetisations were compared almost only for alloys rich in Fe, Co and Ni. The spins start parallel, so a dilute alloy can keep a moment here and really be no ferromagnet, as Co₄₅Y₅₅ did, with 0.12 T. Moduli for which DFT relaxed the atoms under strain, as here, weren't compared with measurements. In those that were, a learned potential proposed how the atoms shift, which relaxes them less fully, and so gives stiffer values. So this record's method is probably further below measured moduli, on average, than that comparison shows.", "properties": {"density": {"bar": "missed, with an error in a change of 9%, against a bar of 5.5% and 80% for predicting no change", "least_change_taken_as_resolved": "10%"}, "Young's modulus": {"bar": "unchecked", "least_change_taken_as_resolved": "22%"}}}, "atoms_in_the_cell": {"B": 10, "Mo": 31, "W": 59}, "density_g_per_cm3": 15.052, "youngs_modulus_gpa": 157.718, "mean_coordination": 12.48, "mean_bond_length_angstrom": 2.82, "formation_energy_ev_per_atom": 0.324, "bulk_modulus_gpa": 264.842, "shear_modulus_gpa": 56.298, "failures": [], "structure_from_the_learned_potential": {"cubic_cell_side_angstrom": 11.553, "positions_angstrom": {"B": [[6.589, 8.34, 0.762], [0.386, 2.74, 10.226], [1.884, 7.246, 4.834], [8.783, 5.487, 9.169], [3.529, 11.289, 4.12], [1.37, 11.027, 9.435], [7.931, 3.675, 8.247], [4.158, 3.635, 5.658], [5.612, 2.34, 1.599], [3.444, 4.224, 4.057]], "Mo": [[5.76, 7.945, 10.012], [7.994, 9.554, 5.722], [7.808, 1.782, 2.352], [0.498, 7.69, 0.109], [5.527, 10.316, 4.919], [5.652, 5.726, 3.428], [10.126, 2.493, 11.552], [2.432, 5.307, 6.078], [9.328, 10.103, 8.571], [6.924, 4.329, 1.421], [11.129, 5.963, 7.965], [2.721, 9.136, 3.914], [4.312, 7.573, 5.355], [5.253, 8.597, 2.845], [11.497, 4.957, 10.41], [4.132, 1.355, 5.417], [1.031, 4.52, 3.347], [0.381, 1.284, 2.411], [10.095, 3.407, 8.76], [11.144, 0.917, 9.107], [10.895, 4.088, 5.777], [8.075, 3.769, 10.644], [7.479, 0.871, 4.673], [11.414, 1.542, 6.71], [7.612, 7.019, 2.406], [0.409, 9.17, 4.974], [2.076, 5.721, 0.648], [7.392, 10.13, 2.257], [9.967, 11.108, 6.019], [9.525, 0.033, 0.934], [5.373, 3.029, 10.977]], "W": [[3.156, 7.704, 10.488], [10.919, 10.149, 10.838], [4.056, 0.726, 9.89], [0.303, 9.958, 2.048], [5.565, 5.37, 6.039], [9.995, 3.521, 2.44], [4.978, 9.972, 0.292], [5.334, 0.305, 2.745], [2.93, 2.037, 3.147], [6.308, 10.539, 9.374], [3.961, 3.379, 7.977], [4.227, 6.742, 8.031], [2.764, 8.316, 1.492], [6.351, 5.105, 8.675], [7.808, 7.664, 8.344], [5.004, 6.771, 1.005], [8.581, 5.273, 6.751], [8.71, 0.658, 10.046], [8.009, 9.539, 11.031], [6.558, 0.66, 0.139], [2.756, 11.003, 2.119], [1.052, 3.351, 0.968], [9.756, 11.045, 3.457], [10.122, 8.286, 6.963], [9.614, 8.501, 3.978], [3.607, 1.387, 0.712], [1.878, 2.831, 5.46], [10.166, 5.639, 0.96], [7.373, 7.126, 5.216], [4.419, 5.312, 10.511], [2.6, 3.241, 10.359], [3.374, 9.783, 8.807], [2.048, 5.751, 9.103], [8.901, 2.248, 6.741], [2.21, 10.095, 11.239], [9.857, 7.533, 10.05], [7.726, 6.485, 11.195], [0.49, 7.248, 2.786], [5.627, 8.979, 7.213], [1.075, 3.531, 8.069], [9.743, 5.904, 3.549], [6.609, 1.94, 9.0], [2.331, 1.049, 7.805], [9.621, 8.46, 1.342], [4.954, 0.367, 7.504], [7.477, 0.024, 7.232], [3.148, 10.289, 6.18], [3.902, 4.1, 1.674], [1.875, 7.851, 7.008], [0.957, 0.796, 11.391], [11.402, 6.558, 5.435], [0.662, 8.584, 9.201], [6.354, 2.894, 6.538], [0.685, 10.423, 7.399], [10.247, 1.908, 4.343], [7.998, 4.009, 4.451], [3.129, 6.353, 3.201], [5.579, 3.045, 3.808], [1.309, 0.137, 4.703]]}}, "structure_relaxed_by_dft": {"cubic_cell_side_angstrom": 11.54, "positions_angstrom": {"B": [[6.544, 8.415, 0.657], [0.259, 2.863, 10.45], [1.823, 7.007, 4.663], [8.92, 5.705, 9.144], [3.492, 11.182, 4.08], [1.502, 11.109, 9.469], [7.763, 3.469, 8.185], [4.057, 3.448, 5.616], [5.868, 2.334, 1.602], [3.777, 4.362, 4.092]], "Mo": [[5.761, 7.963, 9.855], [7.969, 9.503, 5.363], [8.06, 1.716, 2.321], [0.494, 7.563, 0.052], [5.445, 10.212, 4.874], [6.01, 5.658, 3.412], [9.934, 2.742, 0.232], [2.473, 5.232, 6.116], [9.305, 10.227, 8.433], [7.357, 4.224, 1.621], [11.063, 5.954, 7.95], [2.682, 9.067, 3.888], [4.3, 7.548, 5.336], [5.365, 8.545, 2.858], [11.363, 5.056, 10.518], [4.077, 1.224, 5.402], [1.328, 4.598, 3.556], [0.359, 1.305, 2.439], [9.974, 3.428, 8.821], [11.203, 1.031, 9.276], [10.802, 4.009, 5.847], [7.976, 3.94, 10.489], [7.456, 0.737, 4.614], [11.309, 1.466, 6.769], [7.646, 7.25, 2.256], [0.368, 9.049, 4.903], [2.268, 5.726, 0.618], [7.346, 10.198, 2.168], [9.926, 10.979, 5.905], [9.592, 0.1, 0.795], [5.426, 3.139, 11.059]], "W": [[3.213, 7.72, 10.491], [10.963, 10.224, 10.605], [3.935, 0.722, 9.987], [0.39, 9.89, 1.994], [5.388, 5.157, 5.901], [10.228, 3.871, 2.721], [4.964, 9.971, 0.253], [5.333, 0.326, 2.765], [2.861, 2.17, 3.211], [6.248, 10.584, 9.407], [3.913, 3.312, 8.039], [4.189, 6.66, 7.899], [2.838, 8.308, 1.475], [6.442, 5.209, 8.545], [7.885, 7.827, 8.266], [5.098, 6.737, 0.931], [8.525, 5.097, 6.832], [8.656, 0.735, 9.938], [8.004, 9.579, 10.943], [6.62, 0.679, 0.126], [2.752, 11.052, 2.066], [1.064, 3.497, 1.082], [9.763, 11.01, 3.328], [10.142, 8.262, 6.819], [9.616, 8.357, 3.77], [3.698, 1.551, 0.821], [1.832, 2.746, 5.594], [9.755, 5.856, 1.054], [7.101, 7.143, 5.591], [4.427, 5.319, 10.315], [2.537, 3.236, 10.389], [3.387, 9.708, 8.823], [1.967, 5.79, 9.123], [8.797, 2.024, 6.856], [2.132, 10.05, 11.254], [9.887, 7.64, 9.964], [7.717, 6.606, 11.059], [0.423, 7.093, 2.691], [5.562, 9.012, 7.208], [0.989, 3.564, 8.155], [8.994, 5.816, 4.046], [6.428, 1.916, 9.043], [2.282, 1.028, 7.837], [9.733, 8.73, 1.147], [4.807, 0.317, 7.518], [7.319, 11.371, 7.106], [3.04, 10.219, 6.177], [4.074, 4.19, 1.709], [1.806, 7.823, 6.819], [0.982, 0.894, 11.499], [11.303, 6.419, 5.3], [0.753, 8.516, 9.161], [6.275, 2.768, 6.546], [0.621, 10.425, 7.461], [10.266, 1.837, 4.392], [8.037, 3.509, 4.528], [3.325, 6.385, 3.16], [5.557, 2.913, 3.744], [1.254, 0.106, 4.668]]}}, "run_times": ["tight r²SCAN relaxation in our DFT code, 6 runs (100 atoms): 34 to 63 s each on 16 vCPUs (AMD EPYC).", "r²SCAN relaxations in our DFT code at a strain of each sign, 21 runs (100 atoms): 63 to 133 s each on 16 vCPUs (AMD EPYC, Intel Xeon)."]}